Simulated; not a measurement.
{"formula": "GaS", "space_group": "P6_3/mmc", "property": "point defect", "of": {"defect": "N on S's site"}, "method": {"name": "r²SCAN+rVV10 supercell at one k-point, searched from several starting structures in PBEsol, corrected for its size, and set against HSE06's band edges", "program": "VASP 6.6.1, with our DFT code for the band edges and the permittivity, and pydefect 0.10.1 for the correction", "known_error": "Twenty-four acceptors' levels were 0.26 eV from measured ones on average, and mostly too deep; formation energies were 0.5 eV off for Schottky and Frenkel pairs, nearly all in halides, and a like calculation of neutral oxygen vacancies was 0.8 eV off."}, "notes": ["Charges from +1 to −1 were calculated, in a supercell of 56 atoms whose images lie 9.5 Å apart. There, at one mean-value k-point, away from Γ, VASP relaxed seven defect structures with PBEsol, and then, with r²SCAN+rVV10, the best at each charge that the defect held. A relaxation stops, often at its first step in the second functional, once it is predicted to gain under 4 meV more in the first or 8 meV in the second, and that gain is counted. One that runs out of steps may have up to 50 meV left. The size correction (after Kumagai and Oba) uses a static permittivity of 5.3 to 9.4 by axis.", "N₂ is taken as no richer than at 1000 K and 1 bar, and all else is at 0 K.", "Only the nearest neighbours are listed, so longer bonds may be left out.", "The remaining notes are on the crystal's structure and ground state.", "The gap in r²SCAN+rVV10 is typically 20 to 30% too narrow, by our tests."], "caution": "Some of these results are doubtful; see the notes after them.", "structure": {"cell": {"a": 3.579, "c": 15.566}, "sites": [["Ga", "4f", "1/3", "2/3", 0.1717], ["S", "4f", "1/3", "2/3", 0.6029]], "relaxed_in": "r²SCAN+rVV10", "starting_structure": "a measured one from the Crystallography Open Database"}, "values": {"host_band_gap_eV": 2.33, "stable_charges": [0, -1], "transition_levels": [{"charges": "0/-1", "above_valence_band_eV": 0.62, "below_conduction_band_eV": 1.71}], "formation_energy_with_fermi_level_at_valence_band_top_eV": {"0": 2.1, "-1": 2.72}, "formation_energy_with_fermi_level_in_mid_gap_eV": 1.56, "growth_for_these_energies": {"favours_the_defect": "most", "chemical_potentials_from_elements_at_0_K_eV": {"N": -1.43, "S": -1.55}, "in_equilibrium_with": ["solid GaN from the Materials Project"]}, "unpaired_electrons": {"0": 1, "-1": 0}, "capture_of_a_carrier": {"charge_before": 0, "captures": "electron", "zero_phonon_line_eV": 1.71, "relaxation_energy_eV": 0.25, "mean_phonon_energy_meV": 33, "huang_rhys_factor": 7.6, "classical_barrier_to_nonradiative_capture_eV": 2.15, "emission_peak_if_radiative_eV": 1.46, "emission_width_at_300_K_eV": 0.28}}, "ground_state": {"method": "r²SCAN+rVV10", "program": "our DFT code", "energy_above_hull_meV_per_atom": 0, "magnetic_order": "none"}, "notes_on_the_results": {"notes": ["Aligned by the mean electrostatic potential, HSE06's valence-band top lies 0.29 eV below r²SCAN+rVV10's, and its conduction-band bottom 0.17 eV above r²SCAN+rVV10's, whose gap is 1.87 eV with the supercell's settings. Unless it is said below, a deep level stays put while those edges move, so its depth changes by that edge's shift.", "At a charge of −1, it has 3 Ga at 1.92 Å, where S had 3 Ga at 2.33 Å, and lies 0.4 Å off the site. At a charge of 0, with one unpaired electron and 52% of the atoms' spin on one N, it has 3 Ga at 1.93 Å, where S had 3 Ga at 2.33 Å, and lies 0.6 Å off the site.", "At a charge of 0 the defect can capture an electron from the conduction-band bottom, which frees 1.71 eV. The atoms then move, by 1.5 amu^½ Å in mass-weighted distance, and give 0.25 eV to phonons, so the emission peaks at 1.46 eV. Of that relaxation, 0.09 eV is the correction for the cell's size, mostly for the ions' polarisation beyond it. The motion and its forces are only those within the cell. By the forces that set off that motion, the phonons' mean energy is 33 meV, and so the Huang–Rhys factor is 7.6. That makes the band 0.21 eV wide at half its height in the cold, and 0.28 eV at 300 K. The two states' parabolas cross 2.1 eV up, which is the classical barrier to capture without light. Any error in HSE06's gap passes into these energies. Stiff modes rule the phonons' mean energy, so the Huang–Rhys factor is a lower bound. In our tests in GaN, this method's emission peaks were 0.15 to 0.9 eV too low.", "These numbers aren't settled, and are only for information. With the Fermi level at the valence-band top, the formation energy came out at 2.94 eV at a charge of +1."]}, "run_times": {"this_property": ["Our DFT code, r²SCAN single point, 2 runs (8 atoms): 5 s (98 k-points) and 7 s (363 k-points) on 4 vCPUs (AMD EPYC).", "Our DFT code, r²SCAN single point with band energies, 3 runs (8 atoms): from 6 s (98 k-points, bands at 8 k-points) to 8 s (98 k-points, bands at 53 k-points) on 4 vCPUs (AMD EPYC), summing to 21 s.", "Our DFT code, HSE06 single point with band energies (8 atoms, 98 k-points, bands at 2 k-points): 27 s on 16 vCPUs (AMD EPYC).", "Our DFT code, r²SCAN DFPT Γ-point phonons, permittivity and Born charges with their ground state (8 atoms, 128 k-points, further k-points of its own for the field's response): 23 s on 16 vCPUs (AMD EPYC).", "pydefect, finite-size charge corrections, 9 runs: 2 to 3 s each on 4 vCPUs (AMD EPYC), summing to 19 s.", "Its runs, timed or not, include those on the perfect crystal, and any on an element, but not those behind its hull of competing phases."]}}